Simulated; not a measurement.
{"formula": "Mo3Ga8", "space_group": "C2/m", "property": "relaxed structure and formation energy", "method": {"name": "r²SCAN", "program": "dft", "known_error": "On alloys and other crystals with few anions or none in our tests, it missed measured formation enthalpies by 0.05 eV per atom and volumes by 1.5% on average. Its competing phases and elements may have used any of our builds. Put on one zero, their energies agreed within 0.13 meV per atom in nine of ten, but about one magnetic run in fifty ended in another state."}, "notes": ["A learned potential took the relaxation's first steps, and DFT finished it. No distortion of lower symmetry was looked for, except any that an order of spins or orbitals brings, so the crystal may be unstable against one.", "The hull is built from a list of measured and predicted phases of these elements, in the same method. Most of those were relaxed by a learned potential and then loosely by DFT, which in a few left the potential's cell as it was.", "In our tests the cohesive energies of 22 transition metals missed by 0.4 eV per atom on average, and a compound carries its elements' errors in proportion.", "The states at the Fermi level are averaged over about 0.1 eV.", "A label such as Mo1 counts that element's sites, in the structure's order.", "The formation energy is relative to bcc Mo and α-Ga.", "Our list of phases has no other structure of this formula, so none was compared."], "values": {"formation_energy_eV_per_atom": -0.149, "energy_above_hull_meV_per_atom": 31, "cohesive_energy_eV_per_atom": 3.75, "band_gap_eV": 0.0, "states_at_fermi_level_per_eV_per_atom": 0.05, "unenhanced_sommerfeld_coefficient_mJ_per_K2_per_mol_of_atoms": 0.13, "density_g_per_cm3": 8.49, "volume_Å3_per_atom": 15.03, "magnetic_order": "none", "dimensions_of_bonding": 3, "is_polar": false, "nearest_neighbours_Å": {"Mo–Ga": 2.54, "Ga–Ga": 2.62}, "neighbours": {"Mo1": "12 Ga at 2.61 to 3.04 Å [cuboctahedron]", "Mo2": "11 Ga at 2.54 to 2.96 Å", "Ga1": "8 Ga at 2.65 to 2.89 Å and 4 Mo (2 at 2.71, 1 at 2.75 and 1 at 3.04 Å) [cuboctahedron]", "Ga2": "8 Ga at 2.62 to 2.95 Å and 4 Mo (1 at 2.77, 1 at 2.80 and 2 at 2.81 Å) [cuboctahedron]", "Ga3": "7 Ga at 2.65 to 2.99 Å and 5 Mo (2 at 2.78, 2 at 2.87 and 1 at 2.96 Å) [cuboctahedron]", "Ga4": "4 Mo (2 at 2.54 and 2 at 2.61 Å) and 8 Ga at 2.74 to 2.99 Å [cuboctahedron]"}, "shortest_distances_of_other_pairs_Å": {"Mo–Mo": 3.4}, "lowest_mixture_of_other_formulas": [{"formula": "MoGa2", "space_group": "Cmcm", "share_of_atoms": 0.545, "formation_energy_eV_per_atom": -0.184, "structure_is_from": "Alexandria"}, {"formula": "MoGa4", "space_group": "Im-3m", "share_of_atoms": 0.455, "formation_energy_eV_per_atom": -0.175, "structure_is_by_analogy": true}], "energy_above_that_mixture_meV_per_atom": 31}, "structure": {"cell": {"a": 9.225, "b": 3.623, "c": 10.027, "beta": 99.28}, "sites": [["Mo", "2a", 0, 0, 0], ["Mo", "4i", 0.0948, 0, 0.6601], ["Ga", "4i", 0.1855, 0, 0.2797], ["Ga", "4i", 0.2723, 0, 0.911], ["Ga", "4i", 0.3683, 0, 0.5415], ["Ga", "4i", 0.4619, 0, 0.1782]], "relaxed_in": "r²SCAN", "before_relaxation": {"source": "a calculated one from the Alexandria database", "space_group": "C2/m", "cell": {"a": 9.32, "b": 3.651, "c": 10.13, "beta": 99.28}, "sites": [["Mo", "2a", 0, 0, 0], ["Mo", "4i", 0.0945, 0, 0.6596], ["Ga", "4i", 0.1854, 0, 0.2798], ["Ga", "4i", 0.2725, 0, 0.9108], ["Ga", "4i", 0.3682, 0, 0.5411], ["Ga", "4i", 0.4615, 0, 0.178]]}}, "notes_on_the_results": {"notes": ["The relaxed crystal is itself among the listed phases, one built by analogy with a form of Mo₃Al₈.", "No moments survive from a start with parallel spins.", "It has no gap, as the valence and conduction bands overlap, by at least 0.29 eV."]}, "run_times": {"relaxation_and_ground_state": ["The learned potential PET-MAD, first guess at the structure, which DFT may not use (11 atoms): 11 s on 4 vCPUs (AMD EPYC).", "r²SCAN single point, 2 runs (11 atoms): 11 s (200 k-points, light settings) and 16 s (80 k-points, spin-polarised) on 4 vCPUs (AMD EPYC).", "r²SCAN single point, 2 runs (11 atoms): 8 s (200 k-points, spin-polarised, light settings) and 10 s (540 k-points) on 16 vCPUs (AMD EPYC).", "r²SCAN relaxation (11 atoms, 240 k-points, 7 steps): 10 s on 16 vCPUs (AMD EPYC).", "r²SCAN single point with band energies, 3 runs (11 atoms, 300 k-points): from 6 s (bands at 27 k-points) to 33 s (bands at 1,234 k-points) on 16 vCPUs (AMD EPYC), summing to 57 s.", "r²SCAN single point with band energies (11 atoms, 300 k-points, bands at 11 k-points): 18 s on 4 vCPUs (AMD EPYC).", "Together these used 26 vCPU-minutes."]}}